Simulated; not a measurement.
{"formula": "La8CoIn3", "space_group": "P6_3mc", "property": "altermagnetism and spin splitting", "method": {"name": "r²SCAN", "program": "dft", "known_error": "Its classing of a given order agreed with a second analysis for all 137 antiferromagnets in our tests, and r²SCAN overstated the largest splitting by 40% in the one metal that we set against photoemission (Yang et al., arXiv:2405.12575)."}, "notes": ["The remaining notes are on the crystal's structure and ground state.", "r²SCAN can give a metal moments that are too large, or that the real one lacks, and can choose the wrong order."], "structure": {"cell": {"a": 11.003, "c": 7.167}, "sites": [["La", "2a", 0, 0, 0], ["La", "2b", "1/3", "2/3", 0.1152], ["La", "6c", 0.1775, 0.8225, 0.7777], ["La", "6c", 0.4633, 0.5367, 0.5208], ["Co", "2b", "1/3", "2/3", 0.7153], ["In", "6c", 0.1645, 0.8355, 0.259]], "relaxed_in": "r²SCAN", "starting_structure": "a guess, made by putting other elements into another crystal's structure, and relaxing or resizing it with learned potentials"}, "values": {"is_altermagnet": true, "largest_spin_moment_within_a_sphere_μB": 0.91, "wave_type": "g", "mean_splitting_in_the_top_1_eV_of_filled_states_eV": 0.011, "mean_splitting_in_the_bottom_1_eV_of_empty_states_eV": 0.01, "largest_splitting_in_those_filled_states_eV": 0.098, "largest_spin_polarisation_of_a_current_percent": 0, "is_clearly_below_other_sorts_of_order": false, "best_other_order_less_best_altermagnet_meV_per_magnetic_atom": 3.8}, "ground_state": {"method": "r²SCAN", "program": "dft", "energy_above_hull_meV_per_atom": 0, "magnetic_order": "antiferromagnetic"}, "notes_on_the_results": {"notes": ["In the calculated order, spins are parallel out to 7.17 Å, and opposed in all of the Co–Co pairs at 7.29 Å. The real crystal's pattern can be another.", "It is an altermagnet, of g-wave type. No translation or inversion takes one spin's atoms to the other's, but a sixfold screw rotation does. So the two spins' bands are split, with a sign that changes across four surfaces through Γ. Of the orders that were searched, the best that isn't an altermagnet lies within 4 meV per Co of it, which is too close to rank. That compares the best order of each sort on the structure and k-points of the search's rougher runs, and so leaves out what each gains by relaxing. An order that alternates from cell to cell is no altermagnet. For each of the 3 distinct ways to double the cell, the one that is most like this order was also run, with no atom moved from this order's own relaxed structure. The lowest of those, which alternates across the (100) planes, lies 4.2 meV per Co higher. The energy that is given for the best other order counts the lowest of the doubled cells too.", "The splittings leave out spin–orbit coupling, and are between each band and the same band of the other spin at its k-point. A mean splitting is over a mesh of 251 k-points that is skewed to keep off the planes where symmetry allows no splitting. The largest splitting found in the top 1 eV of the filled states is 0.098 eV, between −0.75 and −0.65 eV from the Fermi level, at a point near k = (0.37, 0.04, 0.19). Bands are paired in order of energy, which understates a splitting where they cross. By its symmetry, a current is unpolarised in every direction. Here k is in the reciprocal axes of the conventional cell."]}, "run_times": {"this_property": ["r²SCAN single point with band energies (24 atoms, 175 k-points, bands at 125 k-points, spin-polarised): 8.1 min on 16 vCPUs (Intel Xeon).", "r²SCAN single point, 4 runs (spin-polarised): from 89 s (24 atoms, 96 k-points) to 7.1 min (48 atoms, 48 k-points) on 16 vCPUs (Intel Xeon), summing to 17 min.", "Together these used 6.7 vCPU-hours."]}}